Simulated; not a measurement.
{"formula": "LaV2Al20", "space_group": "Fd-3m", "property": "sound speeds, the Debye temperature, and rough estimates of the thermal conductivity", "method": {"name": "Christoffel's equation for sound, starting from the crystal as relaxed in r²SCAN+rVV10", "program": "dft", "run_in": "r²SCAN+rVV10", "by_quantity": ["Debye temperature, longitudinal speed of sound, transverse speed of sound: r²SCAN+rVV10, from the elastic constants"], "in_general": "The elastic constants, from strained cells in the ground state's own method, give the speeds and the Debye temperature. Cahill's model gives the conductivity of a glass, and Slack's formula a rough one for the crystal, with no scattering calculated and the anharmonicity guessed from Poisson's ratio. In our test on 51 measured crystals, with r²SCAN's elastic constants, Slack's was typically off by a factor of 2.6, either way. The ground state's own program gives the stresses. Our own scripts fit the elastic constants to them, and apply the published formulas."}, "structure": {"origin_choice": 2, "cell": {"a": 14.468}, "sites": [["La", "8a", 0.125, 0.125, 0.125], ["V", "16d", 0.5, 0.5, 0.5], ["Al", "16c", 0, 0, 0], ["Al", "48f", 0.4875, 0.125, 0.125], ["Al", "96g", 0.0584, 0.0584, 0.3268]], "relaxed_in": "r²SCAN+rVV10", "starting_structure": "a measured one from the Crystallography Open Database"}, "values": {"longitudinal_sound_speed_of_a_polycrystal_in_km/s": 7.43, "shear_sound_speed_of_a_polycrystal_in_km/s": 4.43, "Debye_mean_of_the_sound_speeds_in_km/s": 4.9, "highest_sound_speed_in_any_direction_in_km/s": 7.57, "lowest_sound_speed_in_any_direction_in_km/s": 4.19, "acoustic_impedance_of_a_polycrystal_in_MRayl": 25.4, "Debye_temperature_from_the_elastic_constants_in_K": 573, "least_lattice_thermal_conductivity_at_300_K_by_Cahill's_model_in_W/(m_K)": 1.14, "lattice_thermal_conductivity_at_300_K_by_Slack's_formula_in_W/(m_K)": null}, "notes_on_the_results": {"notes": ["Sound, from the elastic constants by the DFT code's r²SCAN+rVV10: in a polycrystal 7.43 km/s lengthwise and 4.43 in shear, from a bulk modulus of 99.5 GPa, a shear modulus of 67.2 GPa and a density of 3.42 g/cm³. Its acoustic impedance is 25.4 MRayl.", "The three waves' speeds in km/s are 7.24, 4.60 and 4.60 along a. Over all directions they range from 4.19 to 7.57.", "Debye temperature: 573 K, from a mean speed of 4.90 km/s, which is over the single crystal's directions and weights the slowest waves most.", "Cahill's model gives 1.14 W/(m K) at 300 K for the conductivity that its lattice would have as a glass, which is roughly the least that it could have.", "In r²SCAN+rVV10 it is a metal, whose electrons carry and scatter heat, so Slack's estimate is left out."]}, "run_times": {"this_calculation": ["r²SCAN+rVV10 relaxation in a fixed cell for the elastic constants, 2 runs (46 atoms, 7×7×7 k-mesh): 2.5 min (4 steps) and 4.9 min (5 steps) on 16 vCPUs."]}}